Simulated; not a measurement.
{"formula": "Na2Cu2NpSe4", "space_group": "C2/m", "property": "relaxed structure and formation energy", "method": {"name": "r²SCAN", "program": "dft", "known_error": "On compounds of Pa to Cm in our tests, with or without rVV10, it missed over 50 measured formation enthalpies by 0.07 to 0.08 eV per atom and 147 volumes by 2.2% on average."}, "notes": ["A learned potential took the relaxation's first steps, and DFT finished it. No distortion of lower symmetry was looked for, except any that an order of spins or orbitals brings, so the crystal may be unstable against one.", "The values with spin–orbit coupling rest on a further run, with no atom moved and the spins started along c. All the others leave it out. With Pa to Cm we haven't tested the coupling's effect on the formation energy against measurement, and it can differ much between functionals and between programs.", "The hull is built from a list of measured and predicted phases of these elements, in the same method. Most of those were relaxed by a learned potential and then loosely by DFT, which in a few left the potential's cell as it was.", "In our tests the cohesive energies of 22 transition metals missed by 0.4 eV per atom on average, and a compound carries its elements' errors in proportion.", "In our tests the cohesive energies of Th to Cm missed by up to 1 eV per atom.", "A label such as Se1 counts that element's sites, in the structure's order.", "The formation energy is relative to bcc Na, fcc Cu, α-Np and trigonal Se.", "Our list of phases has no other structure of this formula, so none was compared.", "A partly filled 5f shell has several states in r²SCAN, and a calculation can end in one that is up to 0.1 eV per atom above the lowest, with another gap and another ranking of the magnetic orders.", "The moments on neptunium are the spins alone, without the orbital moment, which opposes the spin and is usually as large or larger. The real moments on neptunium, and their order, may be quite different, or they may vanish.", "Neptunium has no stable isotope, so this crystal is radioactive.", "r²SCAN can choose the wrong magnetic order, or give one to a crystal that really has none."], "caution": "Some of these results are doubtful; see the notes after them.", "values": {"formation_energy_eV_per_atom": -1.13, "energy_above_hull_meV_per_atom": 0, "cohesive_energy_eV_per_atom": 3.84, "band_gap_eV": 0.46, "gap_is_direct": false, "least_direct_gap_eV": 0.53, "density_g_per_cm3": 5.96, "volume_Å3_per_atom": 22.47, "magnetic_order": "antiferromagnetic", "kind_of_order_is_decided_in_this_method": true, "net_moment_μB_per_formula_unit": 0.0, "formation_energy_with_spin_orbit_eV_per_atom": -1.123, "band_gap_with_spin_orbit_eV": 0.42, "dimensions_of_bonding": 3, "is_polar": false, "nearest_neighbours_Å": {"Cu–Se": 2.44, "Np–Se": 2.83, "Na–Se": 3.01}, "neighbours": {"Na": "7 Se at 3.01 to 3.36 Å and 1 Cu at 3.31 Å", "Cu": "4 Se (1 at 2.44, 2 at 2.49 and 1 at 2.51 Å) and 2 Cu at 2.72 Å [CuSe₄ tetrahedron, angles 103 to 114°]", "Np": "6 Se (2 at 2.83 and 4 at 2.84 Å) [NpSe₆ octahedron]", "Se1": "3 Cu (2 at 2.49 and 1 at 2.51 Å), 1 Np at 2.83 Å and 3 Na (2 at 3.01 and 1 at 3.36 Å)", "Se2": "1 Cu at 2.44 Å, 2 Np at 2.84 Å and 4 Na (2 at 3.20 and 2 at 3.26 Å)"}, "shortest_distances_of_other_pairs_Å": {"Cu–Np": 3.38, "Na–Na": 3.62, "Na–Np": 3.94}, "lowest_mixture_of_other_formulas": [{"formula": "NaCuNpSe3", "space_group": "Cmcm", "share_of_atoms": 0.5, "formation_energy_eV_per_atom": -1.305, "structure_is_from": "OQMD"}, {"formula": "Na3Cu4Se4", "space_group": "Pbam", "share_of_atoms": 0.306, "formation_energy_eV_per_atom": -0.692, "structure_is_by_analogy": true}, {"formula": "Na2NpSe3", "space_group": "C2/m", "share_of_atoms": 0.167, "formation_energy_eV_per_atom": -1.583, "structure_is_from": "Alexandria"}, {"formula": "Cu", "share_of_atoms": 0.028}], "energy_above_that_mixture_meV_per_atom": -2}, "structure": {"cell": {"a": 14.564, "b": 4.007, "c": 7.553, "beta": 113.4}, "sites": [["Na", "4i", 0.1338, 0, 0.5679], ["Cu", "4i", 0.3145, 0, 0.0065], ["Np", "2a", 0, 0, 0], ["Se", "4i", 0.2101, 0, 0.203], ["Se", "4i", 0.4849, 0, 0.2541]], "relaxed_in": "r²SCAN", "before_relaxation": {"source": "a calculated one from the Open Quantum Materials Database", "space_group": "C2/m", "cell": {"a": 14.486, "b": 4, "c": 7.443, "beta": 112.68}, "sites": [["Na", "4i", 0.1322, 0, 0.5674], ["Cu", "4i", 0.3151, 0, 0.0054], ["Np", "2a", 0, 0, 0], ["Se", "4i", 0.2096, 0, 0.2102], ["Se", "4i", 0.4859, 0, 0.2552]]}}, "notes_on_the_results": {"notes": ["Through its 7 Se, Na shares faces with 3 Na and 1 Np, edges with 4 Na, 3 Cu and 1 Np, and corners with 7 Cu and 6 Np. Through its 4 Se, Cu shares edges with 3 Na, 2 Cu and 2 Np, and corners with 7 Na, 2 Cu (Cu–Se–Cu 107°) and 1 Np. Through its 6 Se, Np shares faces with 2 Na, edges with 2 Na, 4 Cu and 2 Np, and corners with 12 Na and 2 Cu.", "The relaxed crystal is itself among the listed phases, one from Alexandria.", "Its gap is called direct or indirect in the zone of the magnetic cell, which is twice as large as the crystal's primitive cell and folds its bands. r²SCAN puts the filled 5f levels of neptunium too high and the empty ones too low, so the real gap may be much wider than r²SCAN's.", "Spin–orbit coupling changes the gap by at most a third, and on average narrows the direct gaps by under a third of the least one, so the bands are taken not to be inverted by it. Its band edges weren't searched for again with spin–orbit coupling, so its gap with that may be too wide."]}, "run_times": {"relaxation_and_ground_state": ["The learned potential PET-OMat, first guess at the structure, which DFT may not use (9 atoms): 8 s on 4 vCPUs (AMD EPYC).", "r²SCAN single point, 2 runs (9 atoms, spin-polarised): 66 s (48 k-points) and 1.8 min (96 k-points, light settings) on 4 vCPUs (Intel Xeon).", "r²SCAN single point, 8 runs (spin-polarised): from 40 s (18 atoms, 48 k-points, light settings) to 12 min (18 atoms, 120 k-points) on 16 vCPUs (Intel Xeon), summing to 26 min.", "r²SCAN relaxation, 2 runs (spin-polarised): 1.9 min (9 atoms, 96 k-points, 5 steps) and 6.4 min (18 atoms, 60 k-points, 7 steps) on 16 vCPUs (Intel Xeon).", "r²SCAN single point with band energies, 3 runs (18 atoms, spin-polarised): from 5.8 min (36 k-points, bands at 14 k-points) to 12 min (120 k-points, bands at 203 k-points) on 16 vCPUs (Intel Xeon), summing to 29 min.", "r²SCAN+SOC single point with band energies (18 atoms, 36 k-points, bands at 14 k-points): 48 min on 16 vCPUs (Intel Xeon).", "Together these used 30 vCPU-hours."]}}